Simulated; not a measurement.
{"formula": "ErVO4", "space_group": "I4_1/amd", "property": "relaxed structure and ground state", "method": {"name": "PBE", "program": "our DFT code", "in_general": "The crystal is relaxed with density functional theory in our DFT code, a plane-wave PAW code, using PBE, a GGA functional, with spin. DFT starts from a learned potential's guess (PET-MAD or PET-OMat) where that lies near the starting structure, and from the starting structure too where the guess goes far. A few collinear magnetic orders are tried wherever a moment survives, and the relaxation keeps the starting symmetry unless such an order lowers it. All this is at 0 K, for perfectly ordered crystals, without zero-point energy, spin–orbit coupling, a Hubbard U or long-range dispersion forces.", "caveats": ["Holding 4f in the core can leave false steps in formation energy against La and Lu, which keep it in the valence. We haven't measured them in PBE. A frozen 4f shell overstates the lanthanides' contraction. In our r²SCAN tests against measured cells, insulators' volumes were typically 2% too large with Pr or Nd and 1 to 2% too small with Dy to Tm, against 0.5% too large with Y, La or Lu.", "Our PAW files hold the 4f electrons of Er in the core, as those of a trivalent ion, so its 4f moments and levels are left out unless a method treats that shell by name."]}, "notes": ["Er is calculated as trivalent, with its 4f electrons held in the core, so their moment and levels are left out. Its PAW file is pslibrary's, regenerated by Quantum ESPRESSO 7.5's atomic code with an added f projector that was set by agreement with VASP.", "Holding 4f in the core can leave false steps in formation energy against La and Lu, which keep it in the valence. We haven't measured them in PBE. A frozen 4f shell overstates the lanthanides' contraction. In our r²SCAN tests against measured cells, insulators' volumes were typically 2% too large with Pr or Nd and 1 to 2% too small with Dy to Tm, against 0.5% too large with Y, La or Lu."], "values": {"volume_Å3_per_atom": 13.3, "density_g_per_cm3": 5.87, "formation_energy_eV_per_atom": -3.052, "band_gap_eV": 2.9, "least_direct_gap_eV": 2.9, "magnetic_order_without_4f_moments": "none"}, "structure": {"origin_choice": 2, "cell": {"a": 7.134, "c": 6.272}, "sites": [["Er", "4a", 0, 0.75, 0.125], ["V", "4b", 0, 0.25, 0.375], ["O", "16h", 0, 0.0649, 0.1998]], "relaxed_in": "PBE", "starting_structure": "a measured one from the Crystallography Open Database", "before_relaxation": {"space_group": "I4_1/amd", "origin_choice": 2, "cell": {"a": 7.098, "c": 6.272}, "sites": [["Er", "4a", 0, 0.75, 0.125], ["V", "4b", 0, 0.25, 0.375], ["O", "16h", 0, 0.063, 0.2]]}}, "measured": ["Measured at an unlisted temperature: a = 7.098 Å and c = 6.272 Å (Baglio and Sovers, Journal of Solid State Chemistry 3, 458, 1971; COD 1527109). The relaxed volume is 1.0% larger. In the measured cell, the relaxed fractional coordinates put every atom within 0.02 Å of its measured place."], "notes_on_the_results": {"notes": ["Relaxed ErVO₄: space group I4_1/amd, 12 atoms in the primitive cell, 13.30 Å³ per atom, 5.87 g/cm³", "Neighbours: Er has 8 O (4 at 2.29 and 4 at 2.43 Å) [distorted ErO₈ triangular dodecahedron]. V has 4 O at 1.72 Å [VO₄ tetrahedron, angles 100 to 114°]. O has 1 V at 1.72 Å and 2 Er at 2.29 and 2.43 Å. The shortest Er–V distance is 3.14 Å, Er–Er 3.90 Å and V–V 3.90 Å.", "Formation energy: −3.052 eV per atom, from hcp Er (space group P6_3/mmc), bcc V (space group Im-3m) and O₂ molecules.", "Magnetism: no moments survive from a start with parallel spins. Er's 4f moment is left out, since its 4f electrons are held in the core.", "Band gap (PBE): 2.90 eV, direct, at Γ."]}, "run_times": {"this_calculation": ["The learned potential PET-OMat, first guess at the structure, which DFT may not use (12 atoms): 9 s on 4 vCPUs (AMD EPYC).", "Our DFT code, PBE single point, 2 runs (12 atoms): 4 s (4×4×4 k-mesh, spin-polarised) and 7 s (256 k-points) on 4 vCPUs.", "Our DFT code, PBE relaxation (12 atoms, 4×4×4 k-mesh, 6 steps): 7 s on 4 vCPUs (AMD EPYC).", "Our DFT code, PBE single point with band energies, 3 runs (12 atoms, 4×4×4 k-mesh): from 2 s (bands at 10 k-points) to 5 s (bands at 9 k-points) on 4 vCPUs, summing to 11 s.", "Together these used 2.5 vCPU-minutes."]}}